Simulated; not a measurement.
{"step": "CH3CCH2* → CH3CCH* + H*", "face": "Ni₂Al₃(10-11)", "about": "Part of a network of reactions for the thermal atomic layer deposition of Ni2Al3 on itself. The slab was cut from the crystal at rev-vdW-DF2's lattice (a = 4.023, c = 4.895 Å), and is 8.5 Å thick, with its lowest 56% of atoms held and Al outermost. In rev-vdW-DF2 it had the lowest surface energy of 27 endings of 9 low-index faces that aren't polar, each in its smallest cell, at chemical potentials midway between those of the film's equilibria with its two neighbouring solids. In rev-vdW-DF2's tests of this slab with Cl, CO and an adatom, a finer k-mesh than the energies' moved an energy of adsorption by up to 0.01 eV (0.9%), a wider cell (where the site was the same) by 0.01 eV (0.9%), and more held layers by 0.04 eV (2.9%), where the percentages are of those energies' mean size.", "method": "Plane-wave PAW DFT in our DFT code. rev-vdW-DF2 made the structures and vibrations, from starts that learned potentials proposed, and r²SCAN+rVV10, optB88-vdW and RPBE are single points on those structures. optB88-vdW is close kin to rev-vdW-DF2, so their agreement shows little, and RPBE has no dispersion, so it binds large fragments too weakly. A star marks what is adsorbed. Each fragment is alone in its cell on a clean face, where a film that grows is crowded and rough. Energies are electronic, with no zero-point energy unless they say so. The slab is Al60Ni30, with its lowest 50 atoms held, in a cell of 1.21 nm² by 25 Å, with a dipole correction. Its k-mesh is 2×2 shifted for structures and 3×3 for energies, which are extrapolated from a Gaussian smearing of 0.2 eV. Each energy had a search for lower electronic states. rev-vdW-DF2's also tested for a magnet, and the other methods have spin only where it found one. Wavenumbers are with the slab held still, so by the reduced mass the stretch of a bond to one of its atoms is too low, by up to about half where that atom is much the lighter. Reactants and products are each at their lowest found, and apart, from runs that aren't among those timed here. Atoms count as bonded within 1.22 times the sum of their covalent radii plus 0.1 Å, and hollows of different stacking aren't told apart.", "search": "The learned potential PET-MAD began 18 scans and 40 guesses with the bonds half made, and refined the lowest, which it also tried at 24 other places. Another learned potential climbed from 32 copies of the lowest tops. DFT tried 2 of the lowest paths, and a lower one may exist. Moves between sites and conformers are taken to be faster than the step. One calculator jumped between all these structures, which is the likely cause of any warning on its trajectory's energy.", "known_errors": ["Against 15 barriers of small molecules on Ru, Rh, Ir and NiAl, derived from measurements (three are those of functionals that match molecular beams, one of them RPBE), the mean absolute error was 0.41 eV (46% of the mean size) in rev-vdW-DF2, 0.50 (55%) in r²SCAN+rVV10, 0.35 (39%) in optB88-vdW and 0.16 (18%) in RPBE. On average rev-vdW-DF2 put the 7 from the gas 0.56 eV (77%) too low, the 5 splittings on the surface 0.29 eV (31%) too low and the 3 recombinations 0.28 eV (22%) too high. In rev-vdW-DF2, 29 differences between them of over 0.2 eV (0.87 on average) were 58% off, and 86% had the right sign. So rev-vdW-DF2 missed our pass mark (0.2 eV and 25%, with differences under 50% off and 85% right in sign). RPBE met it. Trends between faces are barely tested. No measured case had a halogen, a precursor or a large ligand, or was on Mo or a silicide.", "A random 162 steps were searched again on PET-MAD alone, about three times as hard and from another seed. In rev-vdW-DF2 its top was over 0.1 eV lower (about 14% of a typical barrier) in 24, and that much higher in 11. Only 10 of the lower ones were converged saddles that lead to the products, and those were at most 0.5 eV lower.", "As a test of the program alone, VASP made r²SCAN+rVV10 single points on the same structures for 1099 steps of smaller fragments without spin. Its barriers differed from our DFT code's by a mean 0.004 eV (0.6% of their mean size), and by at most 0.03."], "outcome": "The top is a saddle that was converged on DFT's forces, with a negative curvature along its mode. DFT relaxations from its two sides gave the structures before and after it. Those could stop at 0.05 eV/Å, so either may be a shelf and no true minimum.", "top_above_the_reactants_eV": {"rev-vdW-DF2": 0.55, "r²SCAN+rVV10": 0.6, "optB88-vdW": 0.53, "RPBE": 0.57, "range": "0.07 eV, 12% of their mean size (0.07 eV without RPBE)"}, "reaction_energy_eV": {"rev-vdW-DF2": -0.38, "r²SCAN+rVV10": -0.32, "optB88-vdW": -0.46, "RPBE": -0.36, "range": "0.14 eV, 37% of their mean size (0.14 eV without RPBE)", "signs": "agree"}, "rates": {"about": "By transition-state theory, at kT/h over the highest in free energy of the top and the two sides, with no tunnelling, diffusion or count of equivalent paths. Where two fragments meet, a constant is per site, and is to be multiplied by both coverages. The adsorbate's atoms vibrate harmonically on a rigid slab, with imaginary modes and those under 50 cm⁻¹ raised to that, which understates the entropy of what is loosely bound.", "°C": [200, 300, 400], "forward": {"rev-vdW-DF2_zero_point_change_to_the_top_eV": -0.11, "rev-vdW-DF2_prefactor_over_the_top_at_300_°C_per_s": "1.1e+13", "log10_rate_constant_per_s": {"rev-vdW-DF2": [8.3, 9.1, 9.8], "r²SCAN+rVV10": [7.8, 8.8, 9.4], "optB88-vdW": [8.5, 9.3, 9.9], "RPBE": [8.1, 9.0, 9.6], "range": [0.7, 0.5, 0.5], "range_without_RPBE": [0.7, 0.5, 0.5]}}, "backward": {"rev-vdW-DF2_zero_point_change_to_the_top_eV": 0.0, "rev-vdW-DF2_prefactor_over_the_top_at_300_°C_per_s": "9.3e+12", "log10_rate_constant_per_s": {"rev-vdW-DF2": [3.0, 4.8, 6.0], "r²SCAN+rVV10": [3.2, 5.0, 6.2], "optB88-vdW": [2.4, 4.2, 5.6], "RPBE": [3.1, 4.8, 6.1], "range": [0.8, 0.8, 0.6], "range_without_RPBE": [0.8, 0.8, 0.6]}}}, "in_rev-vdW-DF2": {"apart": {"CH3CCH2*": "C to 2 Al (×2)", "CH3CCH*": "C to 2 Al (×2)", "H*": "H to 1 Al"}, "along_the_path": {"before": {"eV_against_the_top_on_the_structures_mesh": -0.55, "parting_C1–H2_Å": 1.13, "bonded": "C to 2 Al (×2)"}, "top": {"eV_against_the_top_on_the_structures_mesh": 0.0, "parting_C1–H2_Å": 1.75, "bonded": "C to 2 Al (×2); H to 1 Al"}, "after": {"eV_against_the_top_on_the_structures_mesh": -0.8, "parting_C1–H2_Å": 4.32, "bonded": "C to 2 Al (×2); H to 1 Al"}}, "at_the_top": {"bonds_to_the_slab_Å": {"C1–Al(s)": [2.06, 2.36], "H2–Al(s)": [1.67], "C4–Al(s)": [2.04, 2.09]}, "own_bonds_Å": {"C1–H3": 1.11, "C1–C4": 1.43, "C4–C5": 1.52, "C5–H6": 1.1, "C5–H7": 1.1, "C5–H8": 1.11}, "bader_charge_e": -2.37, "bader_charges_e": {"C1": -0.79, "H2": -0.51, "H3": 0.03, "C4": -1.09, "C5": 0.02, "H6": -0.01, "H7": -0.02, "H8": -0.0}, "work_function_eV": {"clean": 3.87, "with_it": 3.81}, "largest_move_of_a_slab_atom_Å": 0.37, "wavenumbers_cm-1": "706i 122 166 203 238 263 333 403 547 703 896 926 992 1025 1148 1232 1344 1419 1427 1582 2891 2900 2937 2966", "structure_Å": "C1 0.00 0.00 1.52; H2 0.48 1.66 1.82; H3 0.50 -0.15 2.50; C4 -1.43 -0.08 1.50; C5 -2.17 -0.02 2.82; H6 -1.76 -0.75 3.55; H7 -3.25 -0.22 2.71; H8 -2.07 0.98 3.28; Al(s) 1.11 -0.83 0.00; Al(s) 0.49 1.87 0.17; Al(s) -2.33 1.10 0.02; Al(s) -1.68 -1.52 0.08"}}, "run_times": ["a search for a fragment's poses with the learned potential PET-MAD (98 atoms): 425 s on 16 vCPUs (AMD EPYC).", "a search for a step's saddles with the learned potential PET-MAD (98 atoms): 559 s on 16 vCPUs (AMD EPYC).", "rev-vdW-DF2 search for a saddle and its ends in our DFT code, with the learned potential PET-MAD choosing the steps (98 atoms): 902 s on 16 vCPUs (Intel Xeon).", "rev-vdW-DF2 relaxation of a slab in our DFT code (90 atoms): 31 s on 16 vCPUs (AMD EPYC).", "rev-vdW-DF2 single point on a slab in our DFT code, with a search for lower electronic states, 3 runs (90 to 98 atoms): 43 to 650 s each on 16 vCPUs (AMD EPYC, Intel Xeon).", "r²SCAN+rVV10 single point on a slab in our DFT code, with a search for lower electronic states, 2 runs (90 to 98 atoms): 112 to 135 s each on 16 vCPUs (AMD EPYC).", "optB88-vdW single point on a slab in our DFT code, with a search for lower electronic states, 2 runs (90 to 98 atoms): 32 to 41 s each on 16 vCPUs (AMD EPYC).", "RPBE single point on a slab in our DFT code, with a search for lower electronic states, 2 runs (90 to 98 atoms): 41 to 42 s each on 16 vCPUs (AMD EPYC).", "searches for saddles and their ends with a learned potential, and not DFT (98 atoms): 8 s on one shared H100.", "rev-vdW-DF2 force constants of an adsorbate by finite differences in our DFT code, 2 runs (98 atoms): 476 to 1,064 s each on 16 vCPUs (Intel Xeon)."]}